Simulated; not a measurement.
{"formula": "SrO2", "space_group": "I4/mmm", "property": "point defect", "of": {"defect": "Sr vacancy"}, "method": {"name": "r²SCAN supercell at one k-point, searched from several starting structures in PBEsol, corrected for its size, and set against HSE06's band edges", "program": "VASP 6.6.1, with our DFT code for the band edges and the permittivity, and pydefect 0.10.1 for the correction", "known_error": "This sort of defect wasn't checked systematically, but donors' levels deeper than 0.1 eV were 0.4 eV from measured ones on average, and anion vacancies' 0.6 eV; formation energies were 0.5 eV off for Schottky and Frenkel pairs, nearly all in halides, and a like calculation of neutral oxygen vacancies was 0.8 eV off."}, "notes": ["Charges from +2 to −4 were calculated, in a supercell of 48 atoms whose images lie 9.7 Å apart. There, at one mean-value k-point, away from Γ, VASP relaxed twelve defect structures with PBEsol, and then, with r²SCAN, the best at each charge that the defect held. A relaxation stops, often at its first step in the second functional, once it is predicted to gain under 4 meV more in the first or 8 meV in the second, and that gain is counted. One that runs out of steps may have up to 50 meV left. The size correction (after Kumagai and Oba) uses a static permittivity of 11.0 to 14.9 by axis.", "The remaining notes are on the crystal's structure and ground state.", "A real form can lie above another if it is made at high pressure or temperature. DFT can also misrank two forms, as r²SCAN puts rutile above anatase, and hcp Co above bcc.", "The gap in r²SCAN is typically 20 to 30% too narrow, by our tests."], "caution": "Some of these results are doubtful; see the notes after them.", "values": {"stable_charges": null, "transition_levels": null, "formation_energy_with_fermi_level_at_valence_band_top_eV": null, "formation_energy_with_fermi_level_in_mid_gap_eV": null}, "structure": {"cell": {"a": 3.538, "c": 6.675}, "sites": [["Sr", "2a", 0, 0, 0], ["O", "4e", 0, 0, 0.3885]], "relaxed_in": "r²SCAN", "starting_structure": "a measured one from the Crystallography Open Database"}, "ground_state": {"method": "r²SCAN", "program": "our DFT code", "energy_above_hull_meV_per_atom": 9, "magnetic_order": "none"}, "notes_on_the_results": {"notes": ["The band edges are HSE06's, by our DFT code, 4.7 eV apart. Aligned by the mean electrostatic potential, HSE06's valence-band top lies 0.85 eV below r²SCAN's, and its conduction-band bottom 0.38 eV above r²SCAN's, whose gap is 3.45 eV with the supercell's settings. Unless it is said below, a deep level stays put while those edges move, so its depth changes by that edge's shift.", "The defect's levels aren't settled, since at a charge of −3 and −4 the whole cell rearranged. Started from the same rearrangement, the perfect supercell falls by 0.14 eV in PBEsol, so at the search's rough settings the crystal itself isn't stable.", "The study goes on without counting those runs of the defect, so none of the numbers below is settled. That leaves no calculated state at a charge of −3 and −4, though one there may be stable. It may lie far lower, so any formation energy below may be far too high, and any charge beyond those that were calculated is a guess. As the Fermi level rises through the gap, the defect's charge goes from 0 to −1, then −2. (0/−1) isn't settled: at a charge of 0, a further hole may well be held like the one before it, but this method can't show by how much. (−1/−2) isn't settled: at a charge of −1, its hole might trap itself in so polar a crystal, and no distortion that would trap it was calculated. It isn't known whether the defect can turn positive.", "At a charge of −2, its 10 nearest O (at first 2.61 Å away) move about 0.1 Å outwards.", "Formation energy, not settled: −0.67 eV with the Fermi level in mid-gap (3.56 eV or less at the valence-band top and −5.35 eV at the conduction-band bottom), with a chemical potential, counted from the element at 0 K, of −5.64 eV for Sr, in equilibrium with solid SrO from the Materials Project. By these energies the crystal can't form from O₂ at 1000 K and 1 bar (−1.10 eV for O), so the growth that needs the least of that gas is taken, whether or not it is the best. Where the energy is below zero, the defect would form until it had moved the Fermi level.", "At a charge of −3 and −4 at least one starting structure didn't settle, or rearranged the whole cell, and is left out.", "These further numbers aren't settled. States at a charge of −3 and −4 aren't counted, since the whole cell rearranged. If they are counted, then by r²SCAN's own states, at −2, −3 and −4, (−2/−3) lies 1.86 eV below the conduction-band bottom, and (−3/−4) lies 1.00 eV below the conduction-band bottom. A rearranged cell's energy may include the 0.14 eV that the perfect supercell gains too. With a calculated band mass of 2.3 free-electron masses, a hydrogen-like model would bind the hole at a charge of −1 by roughly 0.85 eV, though it doesn't hold for so tight an orbit.", "The remaining notes are on the crystal's structure and ground state.", "The crystal lies 9 meV per atom above another structure of this formula, one from OQMD in space group C2/c."]}, "run_times": {"this_property": ["Our DFT code, r²SCAN single point (3 atoms, 200 k-points): 3 s on 4 vCPUs (AMD EPYC).", "Our DFT code, HSE06 single point with band energies (3 atoms, 128 k-points, bands at 1 k-point): 6 s on 16 vCPUs (AMD EPYC).", "Our DFT code, r²SCAN single point with band energies (3 atoms, 432 k-points, bands at 4 k-points): 3 s on 4 vCPUs (AMD EPYC).", "Our DFT code, r²SCAN DFPT Γ-point phonons, permittivity and Born charges with their ground state (3 atoms, 200 k-points, further k-points of its own for the field's response): 6 s on 4 vCPUs (AMD EPYC).", "pydefect, finite-size charge corrections, 13 runs: 1 to 3 s each on 4 vCPUs, summing to 26 s.", "Its runs, timed or not, include those on the perfect crystal, and any on an element, but not those behind its hull of competing phases."]}}